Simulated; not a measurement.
{"formula": "Tl2ThPuSe4", "space_group": "P2/m", "property": "relaxed structure and formation energy", "method": {"name": "r²SCAN+rVV10", "program": "dft", "known_error": "On compounds of Pa to Cm in our tests, with or without rVV10, it missed over 50 measured formation enthalpies by 0.07 to 0.08 eV per atom and 147 volumes by 2.2% on average."}, "notes": ["A learned potential took the relaxation's first steps, and DFT finished it. No distortion of lower symmetry was looked for, except any that an order of spins or orbitals brings, so the crystal may be unstable against one.", "The values with spin–orbit coupling rest on a further run, with no atom moved and the spins started along c. All the others leave it out. With Pa to Cm we haven't tested the coupling's effect on the formation energy against measurement, and it can differ much between functionals and between programs.", "The hull is built from a list of measured and predicted phases of these elements, in the same method. Most of those were relaxed by a learned potential and then loosely by DFT, which in a few left the potential's cell as it was.", "In our tests the cohesive energies of Th to Cm missed by up to 1 eV per atom.", "Without spin–orbit coupling, which lowers free atoms of Tl, Pb, Bi and Po, the cohesive energy is too high.", "The density takes Pu's mass number as 244.", "A label such as Tl1 counts that element's sites, in the structure's order.", "The formation energy is relative to hcp Tl, fcc Th, distorted δ-Pu (not its usual form, antiferromagnetic in r²SCAN+rVV10, unlike the real metal) and trigonal Se.", "Our list of phases has no other structure of this formula, so none was compared.", "A partly filled 5f shell has several states in r²SCAN, and a calculation can end in one that is up to 0.1 eV per atom above the lowest, with another gap and another ranking of the magnetic orders. In our tests, r²SCAN's volumes for metals with moments on plutonium ran from 6% too small to 10% too large.", "The moments on plutonium are the spins alone, without the orbital moment, which opposes the spin and is usually as large or larger. The real moments on plutonium, and their order, may be quite different, and in many such metals they vanish. With five 5f electrons plutonium's real moment is about 1 μB at most, and with six it is zero, so a larger spin here doesn't mean a larger real moment.", "Thorium and plutonium have no stable isotopes, so this crystal is radioactive.", "r²SCAN+rVV10 can give a metal moments that are too large, or that the real one lacks, and can choose the wrong order."], "caution": "Some of these results are doubtful; see the notes after them.", "structure": {"cell": {"a": 7.374, "b": 4.288, "c": 8.069, "beta": 107.77}, "sites": [["Tl", "1a", 0, 0, 0], ["Tl", "1e", 0.5, 0.5, 0], ["Th", "1f", 0, 0.5, 0.5], ["Pu", "1g", 0.5, 0, 0.5], ["Se", "2m", 0.2323, 0, 0.7123], ["Se", "2n", 0.2562, 0.5, 0.2883]], "relaxed_in": "r²SCAN+rVV10", "before_relaxation": {"source": "a calculated one from the Alexandria database", "space_group": "P2/m", "cell": {"a": 7.405, "b": 4.302, "c": 8.179, "beta": 107.67}, "sites": [["Tl", "1a", 0, 0, 0], ["Tl", "1e", 0.5, 0.5, 0], ["Th", "1f", 0, 0.5, 0.5], ["Pu", "1g", 0.5, 0, 0.5], ["Se", "2m", 0.2324, 0, 0.7089], ["Se", "2n", 0.2609, 0.5, 0.2942]]}}, "values": {"formation_energy_eV_per_atom": -1.392, "energy_above_hull_meV_per_atom": 74, "cohesive_energy_eV_per_atom": 4.59, "band_gap_eV": 0.0, "states_at_fermi_level_per_eV_per_atom": 0.24, "unenhanced_sommerfeld_coefficient_mJ_per_K2_per_mol_of_atoms": 0.56, "density_g_per_cm3": 8.21, "volume_Å3_per_atom": 30.37, "magnetic_order": "antiferromagnetic", "kind_of_order_is_decided_in_this_method": false, "net_moment_μB_per_formula_unit": 0.0, "formation_energy_with_spin_orbit_eV_per_atom": -1.333, "band_gap_with_spin_orbit_eV": 0.0, "states_at_fermi_level_with_spin_orbit_per_eV_per_atom": 0.46, "dimensions_of_bonding": 3, "is_polar": false, "nearest_neighbours_Å": {"Th–Se": 2.91, "Pu–Se": 2.98, "Tl–Se": 3.28}, "neighbours": {"Tl1": "6 Se (2 at 3.28 and 4 at 3.30 Å) [TlSe₆ octahedron, angles 79 to 101°]", "Tl2": "6 Se (4 at 3.33 and 2 at 3.35 Å) [TlSe₆ octahedron, angles 80 to 100°]", "Th": "6 Se (2 at 2.91 and 4 at 2.95 Å) [ThSe₆ octahedron, angles 87 to 93°]", "Pu": "6 Se at 2.98 Å [PuSe₆ octahedron, angles 87 to 93°]", "Se1": "2 Th at 2.95 Å, 1 Pu at 2.98 Å and 3 Tl (1 at 3.28 and 2 at 3.33 Å)", "Se2": "1 Th at 2.91 Å, 2 Pu at 2.98 Å and 3 Tl (2 at 3.30 and 1 at 3.35 Å)"}, "lowest_mixture_of_other_formulas": [{"formula": "Tl2ThSe3", "space_group": "C2/m", "share_of_atoms": 0.5, "formation_energy_eV_per_atom": -1.264, "structure_is_from": "Alexandria"}, {"formula": "Pu3Se4", "space_group": "I-43d", "share_of_atoms": 0.292, "formation_energy_eV_per_atom": -1.984, "structure_is_from": "the Materials Project"}, {"formula": "ThSe2", "space_group": "Pnma", "share_of_atoms": 0.125, "formation_energy_eV_per_atom": -2.036, "structure_is_from": "the Materials Project"}, {"formula": "Tl", "share_of_atoms": 0.083}], "energy_above_that_mixture_meV_per_atom": 74}, "notes_on_the_results": {"notes": ["The states at the Fermi level are averaged over about 0.1 eV. Its bands overlap so little that this average may be what gives it most of them, so they and the Sommerfeld coefficient are only rough.", "Through its 6 Se, Tl1 shares edges with 6 Tl, 4 Th and 2 Pu, and corners with 6 Pu. Through its 6 Se, Tl2 shares edges with 6 Tl, 2 Th and 4 Pu, and corners with 6 Th. Through its 6 Se, Th shares edges with 6 Tl, 2 Th and 4 Pu, and corners with 6 Tl. Through its 6 Se, Pu shares edges with 6 Tl, 4 Th and 2 Pu, and corners with 6 Tl.", "The magnetic order is undecided, since the lowest states are too close to rank with confidence.", "It has no gap, as the valence and conduction bands overlap, by at least 0.06 eV. DFT can miss strong correlation in the 5f bands of plutonium, so the real states at the Fermi level may be quite different.", "With spin–orbit coupling it has no gap, as the valence and conduction bands overlap by at least 0.06 eV. Without it there is none, as they overlap by at least 0.06 eV. The two overlaps come from different k-points, so a change in them needn't all be the coupling's."]}, "run_times": {"relaxation_and_ground_state": ["The learned potential PET-OMat, first guess at the structure, which DFT may not use (8 atoms): 9 s on 4 vCPUs (AMD EPYC).", "r²SCAN+rVV10 single point (8 atoms, 36 k-points, spin-polarised): 5.8 min on 4 vCPUs (Intel Xeon).", "r²SCAN+rVV10 single point, 10 runs (spin-polarised, light settings): from 24 s (8 atoms, 140 k-points) to 2.2 min (32 atoms, 32 k-points) on 16 vCPUs (Intel Xeon), summing to 9.4 min.", "r²SCAN+rVV10 relaxation, 4 runs (spin-polarised): from 3.8 min (16 atoms, 180 k-points, 2 steps) to 8.8 min (8 atoms, 168 k-points, 6 steps) on 16 vCPUs (Intel Xeon), summing to 22 min.", "r²SCAN+rVV10 single point with band energies, 2 runs (16 atoms, 180 k-points, spin-polarised): 7.2 min (bands at 38 k-points) and 9.6 min (bands at 162 k-points) on 16 vCPUs (Intel Xeon).", "r²SCAN+rVV10 single point with density of states (16 atoms, 40 k-points, 320-point k-mesh for the density of states, spin-polarised): 7.9 min on 16 vCPUs (Intel Xeon).", "r²SCAN+rVV10+SOC single point with density of states (16 atoms, 40 k-points, 320-point k-mesh for the density of states): 27 min on 16 vCPUs (Intel Xeon).", "r²SCAN+rVV10+SOC single point with band energies (16 atoms, 40 k-points, bands at 12 k-points): 18 min on 16 vCPUs (Intel Xeon).", "Together these used 27 vCPU-hours."]}}